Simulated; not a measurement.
{"formula": "NiCN2", "space_group": "P6_3/mmc", "property": "lattice thermal conductivity", "of": {"temperature_K": 600}, "method": {"name": "the phonons' Boltzmann equation with three-phonon, four-phonon and isotope scattering but none by spins, and wave-like tunnelling between branches, on forces from r²SCAN", "program": "The DFT code, phono3py 4.13 and FourPhonon 1.3, with our own scripts for the force constants", "known_error": "In our test of r²SCAN near 300 K on 7 crystals with such strongly damped phonons, it was typically a factor of 1.4 from the measured value, and mostly too low. None of those was a metal or a magnet, or held hydrogen."}, "notes": ["The conductivity is a mean over directions, for the perfect lattice as it is at 0 K, whether or not that survives to this temperature.", "The force constants were fitted to the forces in 78 randomly displaced supercells, with Born charges found by perturbation theory with PBEsol+U, on the crystal as relaxed in that, with a U of 6.2 eV on Ni.", "The forces are those of the antiferromagnetic state that was calculated, at 0 K. Heat that the spins carry is left out, and so is their scattering of phonons. That scattering would lower the lattice's part, above all where the spins are disordered. In our test at 300 K, MnF₂, MnO and MnTe, and NiO and Fe₂O₃ with a U, came out at 0.7 to 1.4 times their measured conductivities, but Cr₂O₃ at 3.4 times.", "The strongest bonds set the cubic forces' share, which says little of a loosely held atom.", "The carriers' medians are weighted by the heat that each mode carries, and that of the free path needn't be the product of the other two. These medians follow whichever modes still carry the heat, so more scattering can raise them.", "Branches are counted from the lowest at each wavevector.", "The phonons' mesh has 1,445 wavevectors, and a listed mode's share of the heat is that of all its equivalent wavevectors together. The modes nearest Γ also stand for the longer waves that the mesh misses, so their shares, and those of the lowest frequencies, depend on the mesh. The four-phonon rates are sampled at random, so the lifetime and share of a mode that is scattered mostly that way can be far off.", "Tunnelling between branches is in the conductivity, and is left out of the shares of the heat and of the medians.", "The grains' walls are taken to scatter every phonon. The values by axis within one grain have the bulk crystal's tunnelling.", "The heat capacity and the diffusivity too are the vibrations' alone.", "Wavevectors q are in the reciprocal axes of the conventional cell.", "The remaining notes are on the crystal's structure and ground state.", "A non-collinear magnetic order, of which none was calculated, may be lower.", "r²SCAN can choose the wrong magnetic order, or give one to a crystal that really has none."], "caution": "Some of these results are doubtful; see the notes after them.", "values": {"conductivity_W_per_m_K": 7.7, "conductivity_by_axis_W_per_m_K": {"a": 7.3, "b": 7.3, "c": 8.7}, "isotopically_pure_conductivity_W_per_m_K": 7.8, "conductivity_in_100_nm_grains_W_per_m_K": 6.2, "conductivity_by_axis_within_one_100_nm_grain_W_per_m_K": {"a": 6.0, "b": 6.0, "c": 6.7}, "frequency_below_which_heat_is_carried_in_100_nm_grains_cm-1": {"50%": 126, "90%": 230}, "percent_of_heat_by_the_lowest_three_branches_in_100_nm_grains": 54, "lattice_thermal_diffusivity_mm2_per_s": 2.2, "isochoric_heat_capacity_MJ_per_m3_K": 3.52, "heat_carriers": {"median_free_path_nm": 11, "median_speed_km_per_s": 3.6, "median_lifetime_ps": 2.4, "percent_of_heat_capacity_that_carries_half_the_heat": 2.1}, "frequency_below_which_heat_is_carried_cm-1": {"50%": 106, "90%": 213}, "percent_of_heat_by_frequency_cm-1": {"0 to 50": 17, "50 to 100": 32, "100 to 150": 21, "150 to 200": 19, "200 to 250": 5, "250 to 300": 3, "over 300": 4}, "percent_of_heat_by_branch": {"1": 21, "2": 22, "3": 13, "4": 11, "5": 22, "6": 4, "7 to 24": 7}, "modes_that_carry_the_most_heat": [{"branch": 5, "at": "q = (1/17, 0, 1/5)", "equivalent_wavevectors": 12, "frequency_cm-1": 80, "speed_km_per_s": 9.0, "lifetime_ps": 7.9, "percent_of_heat": 6.2}, {"branch": 1, "at": "q = (1/17, 0, 0)", "equivalent_wavevectors": 6, "frequency_cm-1": 21, "speed_km_per_s": 2.9, "lifetime_ps": 80, "percent_of_heat": 3.7}, {"branch": 2, "at": "q = (1/17, 0, 1/5)", "equivalent_wavevectors": 12, "frequency_cm-1": 45, "speed_km_per_s": 4.8, "lifetime_ps": 13, "percent_of_heat": 3.0}, {"branch": 5, "at": "q = (0, 0, 1/5)", "equivalent_wavevectors": 2, "frequency_cm-1": 74, "speed_km_per_s": 10, "lifetime_ps": 14, "percent_of_heat": 2.8}, {"branch": 2, "at": "q = (2/17, 1/17, 1/5)", "equivalent_wavevectors": 24, "frequency_cm-1": 81, "speed_km_per_s": 5.1, "lifetime_ps": 7.4, "percent_of_heat": 2.7}, {"branch": 3, "at": "q = (1/17, 0, 0)", "equivalent_wavevectors": 6, "frequency_cm-1": 48, "speed_km_per_s": 6.5, "lifetime_ps": 11, "percent_of_heat": 2.5}, {"branch": 1, "at": "q = (1/17, 0, 1/5)", "equivalent_wavevectors": 12, "frequency_cm-1": 33, "speed_km_per_s": 3.4, "lifetime_ps": 15, "percent_of_heat": 1.7}, {"branch": 2, "at": "q = (1/17, 1/17, 1/5)", "equivalent_wavevectors": 12, "frequency_cm-1": 65, "speed_km_per_s": 4.6, "lifetime_ps": 9.8, "percent_of_heat": 1.6}], "heat_capacity_weighted_anharmonic_linewidth_percent_of_frequency": 5.7, "cubic_forces_at_classical_thermal_displacements_percent_of_harmonic": 22, "four_phonon_percent_of_heat_carrying_phonons_scattering": 18, "tunnelling_percent_of_conductivity": 8}, "structure": {"cell": {"a": 3.13, "c": 9.236}, "sites": [["Ni", "2a", 0, 0, 0], ["C", "2c", "1/3", "2/3", 0.25], ["N", "4f", "1/3", "2/3", 0.1172]], "relaxed_in": "r²SCAN", "starting_structure": "a measured one from the Crystallography Open Database"}, "ground_state": {"method": "r²SCAN", "program": "dft", "energy_above_hull_meV_per_atom": 48, "magnetic_order": "antiferromagnetic"}, "notes_on_the_results": {"notes": ["The conductivity would be 36% higher without four-phonon scattering, and 1% lower in the relaxation-time approximation.", "Our own correction for the longest sound waves, which phono3py's mesh samples poorly, gives 9% of the conductivity.", "Tunnelling isn't calculated again for the mean values without four-phonon scattering, with one isotope of each element and in grains, but is held at 0.59 W/(m K).", "By the fitted force constants, the lowest optical mode at Γ is 61 cm⁻¹, moving the atoms mostly perpendicular to c, with 70% of its kinetic energy on Ni and 30% on N; and the lowest mode of the waves that double the cell, at A, is 42 cm⁻¹, moving the atoms mostly perpendicular to c, with 65% of its kinetic energy on Ni and 29% on N.", "At 600 K its phonons are strongly damped. Heat then also shifts their frequencies, which is left out, and can change the value by a third or more.", "A separate calculation of its harmonic spectrum, by frozen waves, found no imaginary mode at its own wavevectors.", "The remaining notes are on the crystal's structure and ground state.", "Without a U, the gap in r²SCAN of a compound with moments on an open d shell can be several times too narrow."]}, "run_times": {"this_property": ["Drawing of randomly displaced supercells: 1 s on 4 vCPUs (Intel Xeon).", "r²SCAN single point, 66 runs (spin-polarised): from 5 s (40 atoms, 12 k-points) to 38 s (40 atoms, 45 k-points) on 16 vCPUs (AMD EPYC), summing to 16 min.", "r²SCAN single point, 16 runs (24 atoms, spin-polarised): from 16 s (18 k-points) to 24 s (24 k-points) on 4 vCPUs (AMD EPYC), summing to 5.2 min.", "PBEsol+U single point, 2 runs (8 atoms, spin-polarised): 5 s (192 k-points) and 9 s (576 k-points) on 4 vCPUs (AMD EPYC).", "PBEsol+U relaxation (8 atoms, 192 k-points, spin-polarised, 7 steps): 10 s on 4 vCPUs (AMD EPYC).", "PBEsol+U single point with band energies, 3 runs (8 atoms, 576 k-points, spin-polarised): from 10 s (bands at 63 k-points) to 14 s (bands at 123 k-points) on 4 vCPUs (AMD EPYC), summing to 34 s.", "PBEsol+U DFPT permittivity and Born charges with their ground state (8 atoms, 243 k-points, 400-point k-mesh for the field's response in a reduced basis, 784-point k-mesh for the sum of the electric susceptibility, spin-polarised): 1.7 min on 16 vCPUs (AMD EPYC).", "phono3py and FourPhonon, phonon Boltzmann transport with three-phonon scattering and randomly sampled four-phonon processes, after a fit of force constants to given forces (8 atoms, 1,445 three-phonon q-points): 3.0 min on 16 vCPUs (AMD EPYC).", "Together these used 5.9 vCPU-hours."]}}